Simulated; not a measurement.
{"formula": "Ba2SrAl2As4", "space_group": "C2/m", "property": "infrared spectrum", "method": {"name": "r²SCAN+rVV10, from the harmonic vibrations at Γ and the Born charges, with the response to a field in r²SCAN", "program": "dft", "known_error": "In our tests of r²SCAN on 200 measured infrared and Raman lines of 41 crystals, half of the frequencies were within 1.6% and nine in ten within 7%, soft ones worst, but no intensity was compared with a measurement."}, "notes": ["By symmetry, the optical modes are 8Ag + 4Bg, seen in Raman spectra alone; and 4Au + 8Bu, seen in infrared spectra alone.", "Only a few kinds of bond are examined in naming a mode's motion, so it may also stretch others.", "The lines are at their harmonic, transverse frequencies. Stability away from Γ wasn't calculated. Intensities are areas, averaged over directions and for a mole of the formula as it's written. A relative one has the largest as 100, and is null where symmetry forbids the line. Brackets give the direction of the field that is absorbed. Only the main shares of the kinetic energy are given."], "caution": "The crystal's structure or ground state is in some doubt; see the notes after the results.", "values": {"infrared_active_lines": 12, "strongest_line_cm-1": 245, "its_intensity_km_per_mol": 722, "total_intensity_km_per_mol": 2960, "highest_polar_longitudinal_frequency_cm-1": 376, "lines": [{"frequency_cm-1": 56, "symmetry": "Bg", "relative_intensity": null, "raman_active": true, "kinetic_energy": "Ba 98%"}, {"frequency_cm-1": 65, "symmetry": "Bu (⊥ b)", "relative_intensity": 4, "raman_active": false, "kinetic_energy": "As 37%, Ba 33%, Sr 20%"}, {"frequency_cm-1": 71, "symmetry": "Ag", "relative_intensity": null, "raman_active": true, "kinetic_energy": "Ba 92%"}, {"frequency_cm-1": 77, "symmetry": "Au (∥ b)", "relative_intensity": 15, "raman_active": false, "kinetic_energy": "Ba 57%, As 27%"}, {"frequency_cm-1": 89, "symmetry": "Ag", "relative_intensity": null, "raman_active": true, "kinetic_energy": "Ba 79%, As 19%"}, {"frequency_cm-1": 91, "symmetry": "Bu (⊥ b)", "relative_intensity": 32, "raman_active": false, "kinetic_energy": "As 46%, Ba 43%"}, {"frequency_cm-1": 98, "symmetry": "Au (∥ b)", "relative_intensity": 0, "raman_active": false, "kinetic_energy": "As 57%, Sr 35%"}, {"frequency_cm-1": 103, "symmetry": "Bg", "relative_intensity": null, "raman_active": true, "kinetic_energy": "As 89%"}, {"frequency_cm-1": 115, "symmetry": "Ag", "relative_intensity": null, "raman_active": true, "kinetic_energy": "As 80%"}, {"frequency_cm-1": 116, "symmetry": "Bu (⊥ b)", "relative_intensity": 19, "raman_active": false, "kinetic_energy": "Ba 40%, Sr 34%, As 25%"}, {"frequency_cm-1": 129, "symmetry": "Bu (⊥ b)", "relative_intensity": 27, "raman_active": false, "kinetic_energy": "Sr 53%, As 40%"}, {"frequency_cm-1": 130, "symmetry": "Ag", "relative_intensity": null, "raman_active": true, "kinetic_energy": "As 83%"}, {"frequency_cm-1": 136, "symmetry": "Bg", "relative_intensity": null, "raman_active": true, "kinetic_energy": "As 98%"}, {"frequency_cm-1": 158, "symmetry": "Au (∥ b)", "relative_intensity": 43, "raman_active": false, "kinetic_energy": "As 54%, Sr 43%"}, {"frequency_cm-1": 164, "symmetry": "Bu (⊥ b)", "relative_intensity": 35, "raman_active": false, "kinetic_energy": "Sr 52%, As 46%"}, {"frequency_cm-1": 165, "symmetry": "Ag", "relative_intensity": null, "raman_active": true, "kinetic_energy": "As 90%"}, {"frequency_cm-1": 183, "symmetry": "Ag", "relative_intensity": null, "raman_active": true, "kinetic_energy": "As 97%"}, {"frequency_cm-1": 184, "symmetry": "Bu (⊥ b)", "relative_intensity": 0, "raman_active": false, "kinetic_energy": "As 91%"}, {"frequency_cm-1": 240, "symmetry": "Ag", "relative_intensity": null, "raman_active": true, "kinetic_energy": "Al 89%", "motion": "stretches Al–As"}, {"frequency_cm-1": 245, "symmetry": "Au (∥ b)", "relative_intensity": 100, "raman_active": false, "kinetic_energy": "Al 80%, As 19%", "motion": "stretches Al–As"}, {"frequency_cm-1": 251, "symmetry": "Bg", "relative_intensity": null, "raman_active": true, "kinetic_energy": "Al 88%", "motion": "stretches Al–As"}, {"frequency_cm-1": 295, "symmetry": "Bu (⊥ b)", "relative_intensity": 61, "raman_active": false, "kinetic_energy": "Al 81%, As 17%", "motion": "stretches Al–As"}, {"frequency_cm-1": 357, "symmetry": "Bu (⊥ b)", "relative_intensity": 73, "raman_active": false, "kinetic_energy": "Al 83%, As 16%", "motion": "stretches Al–As"}, {"frequency_cm-1": 376, "symmetry": "Ag", "relative_intensity": null, "raman_active": true, "kinetic_energy": "Al 86%", "motion": "stretches Al–As"}]}, "structure": {"cell": {"a": 16.29, "b": 4.175, "c": 7.9, "beta": 110.69}, "sites": [["Ba", "4i", 0.124, 0, 0.5448], ["Sr", "2a", 0, 0, 0], ["Al", "4i", 0.3281, 0, 0.0263], ["As", "4i", 0.2123, 0, 0.1781], ["As", "4i", 0.4707, 0, 0.2592]], "relaxed_in": "r²SCAN+rVV10", "starting_structure": "a calculated one from the Alexandria database"}, "ground_state": {"method": "r²SCAN+rVV10", "program": "dft", "energy_above_hull_meV_per_atom": 25, "magnetic_order": "none"}, "notes_on_the_results": {"notes": ["The Born charges, as means over directions and each element's atoms, are 2.77 for Ba, 2.26 for Sr, 2.00 for Al and −2.95 for As. A line's dipole needn't follow from the mean Born charges, since their principal values run from 2.23 to 3.33 for Ba, from 1.23 to 3.39 for Sr, from 0.79 to 2.70 for Al and from −3.65 to −2.33 for As.", "The remaining notes are on the crystal's structure and ground state.", "At its size, the gap in r²SCAN+rVV10 is typically 20 to 40% too narrow, by our tests, and can be under half the real one."]}, "run_times": {"this_property": ["r²SCAN+rVV10 finite-difference Γ-point phonons with their ground state (9 atoms, 160 k-points): 3.2 min on 16 vCPUs (Intel Xeon).", "r²SCAN DFPT permittivity and Born charges with their ground state (9 atoms, 160 k-points, further k-points of its own for the field's response): 60 s on 16 vCPUs (AMD EPYC).", "Together these used 67 vCPU-minutes."]}}